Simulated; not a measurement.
{"formula": "Y2O2(SO4)", "space_group": "C2/c", "property": "spin–orbit splittings at the band edges", "method": {"name": "r²SCAN with spin–orbit coupling", "program": "dft", "known_error": "In our tests on 11 semiconductors with no atom heavier than tellurium, r²SCAN's split-off energies were typically 5% under the measured ones (in Carrier and Wei, arXiv:cond-mat/0403409), while its gaps are usually too narrow, and its spin splittings have had only one test against measurement (Sakano et al., arXiv:1205.3005)."}, "notes": ["The bands, and so the gap, were made self-consistent with spin–orbit coupling, with no atom moved.", "The crystal has an inversion, which with time reversal keeps every level twofold, so no band's spins are split.", "Coordinates of k are in the reciprocal axes of the conventional cell.", "The remaining notes are on the crystal's structure and ground state.", "The gap in r²SCAN is typically 20 to 30% too narrow, by our tests."], "values": {"r²SCAN_gap_without_the_coupling_eV": 5.87, "r²SCAN_gap_with_the_coupling_eV": 5.87, "valence_top_at": "near k = (0.7, 0.25, −0.41)", "conduction_bottom_at": "Γ", "valence_spin_splitting_meV": 0, "valence_spin_splitting_coefficient_α_eV_Å": 0, "conduction_spin_splitting_meV": 0, "conduction_spin_splitting_coefficient_α_eV_Å": 0}, "structure": {"cell": {"a": 13.374, "b": 4.154, "c": 8.022, "beta": 108.01}, "sites": [["Y", "8f", 0.1718, 0.0092, 0.0847], ["S", "4e", 0, 0.4443, 0.25], ["O", "8f", 0.0002, 0.2322, 0.3996], ["O", "8f", 0.095, 0.3557, 0.7986], ["O", "8f", 0.2453, 0.4807, 0.623]], "relaxed_in": "r²SCAN", "starting_structure": "a calculated one from the Open Quantum Materials Database"}, "ground_state": {"method": "r²SCAN", "program": "dft", "energy_above_hull_meV_per_atom": 0, "magnetic_order": "none"}, "notes_on_the_results": {"notes": ["Without the coupling, neither edge is a threefold level that lies clear of the other bands, so no split-off energy is given."]}, "run_times": {"this_property": ["r²SCAN+SOC single point with band energies (18 atoms, 60 k-points, with a search for the band edges over many further k-points): 13 s on 16 vCPUs (AMD EPYC)."]}}